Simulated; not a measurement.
{"formula": "LuAgSn", "space_group": "P-62m", "property": "band gap", "method": {"name": "HSE06, without phonons or spin–orbit coupling, but for the values that name the coupling", "program": "dft", "known_error": "In our tests HSE06 closed several narrow gaps, of up to 0.3 eV, and an optical one of 0.75 eV. A zero can also be false where the real crystal has a lower symmetry."}, "notes": ["The remaining notes are on the crystal's structure and ground state.", "A real form can lie above another if it is made at high pressure or temperature. DFT can also misrank two forms, as r²SCAN puts rutile above anatase, and hcp Co above bcc."], "structure": {"cell": {"a": 7.272, "c": 4.426}, "sites": [["Lu", "3f", 0.4312, 0, 0], ["Ag", "3g", 0.7535, 0, 0.5], ["Sn", "1a", 0, 0, 0], ["Sn", "2d", "1/3", "2/3", 0.5]], "relaxed_in": "r²SCAN", "starting_structure": "a calculated one from the Materials Project"}, "values": {"band_gap_eV": 0.0, "band_gap_with_spin_orbit_eV": 0.0}, "ground_state": {"method": "r²SCAN", "program": "dft", "energy_above_hull_meV_per_atom": 15, "band_gap_eV": 0.0, "band_gap_with_spin_orbit_eV": 0.0, "magnetic_order": "none"}, "notes_on_the_results": {"notes": ["When HSE06 is made self-consistent with spin–orbit coupling, any gap is still under 0.05 eV.", "The remaining notes are on the crystal's structure and ground state.", "The crystal lies 15 meV per atom above another structure of this formula, one from the Materials Project in space group P6_3mc."]}, "run_times": {"this_property": ["HSE06 single point with band energies (9 atoms, 96 k-points, bands at 4 k-points): 51 s on 16 vCPUs (Intel Xeon 6975P-C).", "HSE06+SOC single point with band energies (9 atoms, 96 k-points, bands at 2 k-points): 4.5 min on 32 vCPUs (AMD EPYC).", "Together these used 2.6 vCPU-hours."]}}